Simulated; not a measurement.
{"formula": "Ni9AlSn2", "space_group": "P4/mmm", "property": "altermagnetism and spin splitting", "method": {"name": "r²SCAN", "program": "dft", "known_error": "Its classing of a given order agreed with a second analysis for all 137 antiferromagnets in our tests, so it is as sure as the calculated order and structure."}, "notes": ["The values leave out spin–orbit coupling."], "caution": "The crystal's structure or ground state is in some doubt; see the notes after the results.", "values": {"is_altermagnet": false, "largest_spin_moment_within_a_sphere_μB": 0.5}, "structure": {"cell": {"a": 3.648, "c": 10.846}, "sites": [["Ni", "1a", 0, 0, 0], ["Ni", "2e", 0, 0.5, 0.5], ["Ni", "2g", 0, 0, 0.3289], ["Ni", "4i", 0, 0.5, 0.1546], ["Al", "1c", 0.5, 0.5, 0], ["Sn", "2h", 0.5, 0.5, 0.3276]], "relaxed_in": "r²SCAN", "starting_structure": "a calculated one from the Alexandria database"}, "ground_state": {"method": "r²SCAN", "program": "dft", "energy_above_hull_meV_per_atom": 11, "magnetic_order": "antiferromagnetic", "kind_of_order_is_decided_in_this_method": false}, "notes_on_the_results": {"notes": ["In the calculated order, spins are parallel out to 7.30 Å, and opposed in all of the Ni4–Ni4 pairs at 7.49 Å and in none of the Ni1–Ni4 pairs at 7.71 Å. An element's sites are numbered as they come in the structure. The real crystal's pattern can be another.", "It isn't an altermagnet, since a translation takes one spin's atoms to the other's, which makes the two spins' bands the same at every k-point. None of the orders that were searched is one.", "The remaining notes are on the crystal's structure and ground state.", "The magnetic order is undecided, since the lowest states are too close to rank with confidence. DFT often gives a metal weak moments that the real one lacks, so this one's may not be real."]}}